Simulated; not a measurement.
{"formula": "Mg3Ru2PdSn3", "space_group": "P-62m", "property": "electric field gradients and quadrupole couplings", "method": {"name": "r²SCAN", "program": "our DFT code", "known_error": "In our tests on 74 crystals, 83 quadrupole couplings of various elements lay typically 10% from the measured ones, and within 25% four times in five, though small ones can be far off."}, "notes": ["The gradients are for atoms at rest. Vzz is the tensor's principal value of largest size. A coupling is the size of eQVzz/h, for the isotope's tabulated quadrupole moment Q (Stone, IAEA, INDC(NDS)-0833, 2021).", "Spin–orbit coupling is left out, which can move the gradients at and beside Sn. In our tests it moved some heavy elements' by next to nothing, and Bi's in Bi₂Se₃ by over half.", "The gradient at Pd is what is left of large parts that cancel. In our repeats of gradients over 0.3 × 10²¹ V/m² that passed our other checks, our DFT code's and VASP's sizes differed by over a quarter at 3 of 36 sites of Pd and 12 of 55 of Pt."], "caution": "Some of these results are doubtful; see the notes after them.", "values": {"sites": {"Mg": {"Vzz_1e21_V_per_m2": 1.21, "asymmetry": 0.73, "Vzz_axis": "along c", "isotope": "25Mg", "quadrupole_coupling_size_MHz": 5.84, "highest_NQR_line_MHz": 1.62}, "Ru": {"Vzz_1e21_V_per_m2": 6.43, "asymmetry": 0.0, "isotope": "101Ru", "quadrupole_coupling_size_MHz": 71.5, "highest_NQR_line_MHz": 21.4}, "Pd": {"Vzz_1e21_V_per_m2": 8.64, "asymmetry": 0.0, "isotope": "105Pd", "quadrupole_coupling_size_MHz": 138, "highest_NQR_line_MHz": 41.3}, "Sn": {"Vzz_1e21_V_per_m2": 10.4, "asymmetry": 0.29}}}, "structure": {"cell": {"a": 7.485, "c": 3.283}, "sites": [["Mg", "3f", 0.2749, 0, 0], ["Ru", "2c", "1/3", "2/3", 0], ["Pd", "1b", 0, 0, 0.5], ["Sn", "3g", 0.6168, 0, 0.5]], "relaxed_in": "r²SCAN", "starting_structure": "a calculated one from the Alexandria database"}, "ground_state": {"method": "r²SCAN", "program": "our DFT code", "energy_above_hull_meV_per_atom": 80, "magnetic_order": "none"}, "notes_on_the_results": {"notes": ["At Ru, Pd and Sn, a coarser mesh of k-points may change the gradient by up to a quarter, or by 0.04 × 10²¹ V/m² where it is small."]}, "run_times": {"this_property": ["Our DFT code, r²SCAN single point with electric field gradients (9 atoms, 3,025 k-points): 19 s on 16 vCPUs (AMD EPYC).", "Our DFT code, r²SCAN single point with electric field gradients (9 atoms, 1,539 k-points): 42 s on 4 vCPUs (Intel Xeon).", "Together these used 7.9 vCPU-minutes."]}}